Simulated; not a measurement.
{"formula": "Li2WO3(TeO3)", "space_group": "P2_1/c", "property": "spin–orbit splittings at the band edges", "method": {"name": "r²SCAN with spin–orbit coupling", "program": "dft", "known_error": "In our tests on 11 semiconductors with no atom heavier than tellurium, r²SCAN's split-off energies were typically 5% under the measured ones (in Carrier and Wei, arXiv:cond-mat/0403409), while its gaps are usually too narrow, and its spin splittings have had only one test against measurement (Sakano et al., arXiv:1205.3005)."}, "notes": ["The bands, and so the gap, were made self-consistent with spin–orbit coupling, with no atom moved.", "The crystal has an inversion, which with time reversal keeps every level twofold, so no band's spins are split.", "Coordinates of k are in the reciprocal axes of the conventional cell.", "The remaining notes are on the crystal's structure and ground state.", "In a wide-gap oxide of Ti, V, Nb, Ta, Mo or W, the gap in r²SCAN is typically 0 to 15% below the measured edge of absorption, by our tests.", "With spin–orbit coupling a gap in r²SCAN is usually too narrow, so it needn't be nearer the real one than the gap without."], "caution": "The crystal's structure or ground state is in some doubt; see the notes after the results.", "values": {"r²SCAN_gap_without_the_coupling_eV": 4.02, "r²SCAN_gap_with_the_coupling_eV": 3.9, "valence_top_at": "Γ", "conduction_bottom_at": "near k = (0.04, 0.17, −0.33)", "valence_spin_splitting_meV": 0, "valence_spin_splitting_coefficient_α_eV_Å": 0, "conduction_spin_splitting_meV": 0, "conduction_spin_splitting_coefficient_α_eV_Å": 0}, "structure": {"cell": {"a": 5.39, "b": 12.977, "c": 8.507, "beta": 124.83}, "sites": [["Li", "4e", 0.0423, 0.0674, 0.2391], ["Li", "4e", 0.262, 0.1449, 0.0192], ["W", "4e", 0.4756, 0.0926, 0.7567], ["Te", "4e", 0.1805, 0.7041, 0.932], ["O", "4e", 0.1582, 0.0564, 0.7629], ["O", "4e", 0.1928, 0.6924, 0.7092], ["O", "4e", 0.2214, 0.2486, 0.6917], ["O", "4e", 0.3058, 0.0211, 0.1622], ["O", "4e", 0.314, 0.0928, 0.5087], ["O", "4e", 0.3299, 0.6569, 0.4678]], "relaxed_in": "r²SCAN", "starting_structure": "a measured one from the Crystallography Open Database"}, "ground_state": {"method": "r²SCAN", "program": "dft", "energy_above_hull_meV_per_atom": 0, "magnetic_order": "none"}, "notes_on_the_results": {"notes": ["Without the coupling, neither edge is a threefold level that lies clear of the other bands, so no split-off energy is given.", "The remaining notes are on the crystal's structure and ground state.", "The ground state's band edges weren't searched for again with spin–orbit coupling, so its gap with that may be too wide."]}, "run_times": {"this_property": ["r²SCAN+SOC single point with band energies (40 atoms, 20 k-points, with a search for the band edges over many further k-points): 73 s on 16 vCPUs (Intel Xeon)."]}}